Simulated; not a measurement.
{"formula": "GdNi2O4", "space_group": "Fd-3m", "property": "Mössbauer parameters", "of": {"nucleus": "155Gd"}, "method": {"name": "r²SCAN", "program": "dft", "known_error": "In our tests its isomer shifts missed 17 measured ones by 0.02 mm/s on average, of a range of 0.7."}, "notes": ["The parameters are for atoms at rest. Velocities are for the γ ray of 86.5 keV. They are calculated without the U, on the structure and in the magnetic order that r²SCAN+U gave.", "The isomer shift is against a source in SmPd₃, from the density at the nucleus by a straight line that is fitted to the measured shifts of 17 sites. Thirteen of those sites are in closely related silicides, and none is in an oxide.", "The remaining notes are on the crystal's structure and ground state.", "r²SCAN+U can choose the wrong magnetic order, or give one to a crystal that really has none."], "caution": "The crystal's structure or ground state is in some doubt; see the notes after the results.", "structure": {"origin_choice": 2, "cell": {"a": 8.724}, "sites": [["Gd", "8a", 0.125, 0.125, 0.125], ["Ni", "16d", 0.5, 0.5, 0.5], ["O", "32e", 0.2673, 0.2673, 0.2673]], "relaxed_in": "r²SCAN+U (U = 2.4 eV on Ni)", "starting_structure": "a calculated one from the Open Quantum Materials Database"}, "values": {"sites": {"Gd": {"isomer_shift_mm_per_s": 0.31, "quadrupole_coupling_mm_per_s": 0}}}, "ground_state": {"method": "r²SCAN+U", "program": "dft", "energy_above_hull_meV_per_atom": 192, "magnetic_order": "ferromagnetic"}, "notes_on_the_results": {"notes": ["No hyperfine field is given, since in our tests at Eu and Gd its contact part was 3 to 8 times the whole measured field.", "The remaining notes are on the crystal's structure and ground state.", "Another structure of this formula, one built by analogy with a form of GdPd₂O₄, in space group P-1, lies 68 meV per atom below the crystal.", "The electrons with a U may settle in several states, and this is the lowest that a search found in this cell.", "The crystal comes out as a metal with its U, which suits insulators: a U favours moments, and an order of charges or orbitals that would open a gap can be missed."]}, "run_times": {"this_property": ["r²SCAN single point, 2 runs (14 atoms, spin-polarised): 18 s (4×4×4 k-mesh) and 43 s (8×8×8 k-mesh) on 4 vCPUs (AMD EPYC).", "r²SCAN single point with electric field gradients (14 atoms, 11×11×11 k-mesh, spin-polarised): 25 s on 16 vCPUs (AMD EPYC).", "r²SCAN single point with electric field gradients (14 atoms, 8×8×8 k-mesh, spin-polarised): 48 s on 4 vCPUs (AMD EPYC).", "Together these used 14 vCPU-minutes."]}}